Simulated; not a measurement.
{"formula": "TaNi14Sn", "space_group": "P4/mmm", "property": "relaxed structure and formation energy", "method": {"name": "r²SCAN", "program": "dft", "known_error": "On magnetic metals in our tests, it missed measured formation enthalpies by 0.08 eV per atom and volumes by 2% on average. Its competing phases and elements may have used any of our builds. Put on one zero, their energies agreed within 0.13 meV per atom in nine of ten, but about one magnetic run in fifty ended in another state."}, "notes": ["A learned potential took the relaxation's first steps, and DFT finished it. No distortion of lower symmetry was looked for, except any that an order of spins or orbitals brings, so the crystal may be unstable against one.", "The values with spin–orbit coupling rest on a further run, with no atom moved and the spins started along c. All the others leave it out.", "The hull is built from a list of measured and predicted phases of these elements, in the same method. Most of those were relaxed by a learned potential and then loosely by DFT, which in a few left the potential's cell as it was.", "In our tests the cohesive energies of 22 transition metals missed by 0.4 eV per atom on average, and a compound carries its elements' errors in proportion.", "The states at the Fermi level are averaged over about 0.1 eV.", "A label such as Ni1 counts that element's sites, in the structure's order.", "The formation energy is relative to bcc Ta, ferromagnetic fcc Ni and grey Sn.", "Our list of phases has no other structure of this formula, so none was compared.", "r²SCAN puts grey tin, the reference for Sn, about 0.1 eV per atom too far below white tin, the metal (against the real difference in Mehl et al., arXiv:2010.07168). So a metal's formation energy can be about 0.1 eV too high for each Sn atom, as our fit to measured intermetallics also finds, with a wide scatter. That changes its energy above the hull only where elemental Sn is a competing phase.", "r²SCAN can give a metal moments that are too large, or that the real one lacks, and can choose the wrong order."], "caution": "Some of these results are doubtful; see the notes after them.", "structure": {"cell": {"a": 5.073, "c": 7.104}, "sites": [["Ta", "1a", 0, 0, 0], ["Ni", "1b", 0, 0, 0.5], ["Ni", "1d", 0.5, 0.5, 0.5], ["Ni", "2e", 0, 0.5, 0.5], ["Ni", "2f", 0, 0.5, 0], ["Ni", "8r", 0.2472, 0.2472, 0.2634], ["Sn", "1c", 0.5, 0.5, 0]], "relaxed_in": "r²SCAN", "before_relaxation": {"source": "a calculated one from the Alexandria database", "space_group": "P4/mmm", "cell": {"a": 5.143, "c": 7.126}, "sites": [["Ta", "1a", 0, 0, 0], ["Ni", "1b", 0, 0, 0.5], ["Ni", "1d", 0.5, 0.5, 0.5], ["Ni", "2e", 0, 0.5, 0.5], ["Ni", "2f", 0, 0.5, 0], ["Ni", "8r", 0.2468, 0.2468, 0.2618], ["Sn", "1c", 0.5, 0.5, 0]]}}, "values": {"formation_energy_eV_per_atom": -0.068, "energy_above_hull_meV_per_atom": 54, "cohesive_energy_eV_per_atom": 4.84, "band_gap_eV": 0.0, "states_at_fermi_level_per_eV_per_atom": 1.07, "unenhanced_sommerfeld_coefficient_mJ_per_K2_per_mol_of_atoms": 2.52, "density_g_per_cm3": 10.19, "volume_Å3_per_atom": 11.43, "magnetic_order": "antiferromagnetic", "kind_of_order_is_decided_in_this_method": false, "net_moment_μB_per_formula_unit": 0.0, "formation_energy_with_spin_orbit_eV_per_atom": -0.069, "band_gap_with_spin_orbit_eV": 0.0, "states_at_fermi_level_with_spin_orbit_per_eV_per_atom": 1.08, "dimensions_of_bonding": 3, "is_polar": false, "nearest_neighbours_Å": {"Ni–Ni": 2.44, "Ni–Sn": 2.54, "Ta–Ni": 2.54}, "neighbours": {"Ta": "12 Ni (4 at 2.54 and 8 at 2.58 Å) [cuboctahedron]", "Ni1, Ni2 and Ni3": "12 Ni at 2.44 to 2.54 Å [cuboctahedron]", "Ni4": "2 Ta at 2.54 Å, 2 Sn at 2.54 Å and 8 Ni at 2.59 Å [cuboctahedron]", "Ni5": "10 Ni at 2.44 to 2.59 Å, 1 Ta at 2.58 Å and 1 Sn at 2.61 Å [cuboctahedron]", "Sn": "12 Ni (4 at 2.54 and 8 at 2.61 Å) [cuboctahedron]"}, "shortest_distances_of_other_pairs_Å": {"Ta–Sn": 3.59}, "lowest_mixture_of_other_formulas": [{"formula": "Ni", "share_of_atoms": 0.5}, {"formula": "TaNi9Sn2", "space_group": "P4/mmm", "share_of_atoms": 0.375, "formation_energy_eV_per_atom": -0.211, "structure_is_from": "Alexandria"}, {"formula": "TaNi3", "space_group": "I4/mmm", "share_of_atoms": 0.125, "formation_energy_eV_per_atom": -0.341, "structure_is_from": "the Materials Project"}], "energy_above_that_mixture_meV_per_atom": 54}, "notes_on_the_results": {"notes": ["The magnetic order is undecided, since the lowest states are too close to rank with confidence."]}, "run_times": {"relaxation_and_ground_state": ["The learned potential PET-OMat, first guess at the structure, which DFT may not use (16 atoms): 7 s on 4 vCPUs (AMD EPYC).", "r²SCAN single point, 11 runs (16 atoms): from 20 s (245 k-points, light settings) to 63 s (245 k-points, spin-polarised, light settings) on 4 vCPUs (Intel Xeon), summing to 7.8 min.", "r²SCAN single point, 6 runs: from 17 s (16 atoms, 245 k-points, spin-polarised, light settings) to 4.3 min (32 atoms, 588 k-points, spin-polarised) on 16 vCPUs (Intel Xeon), summing to 8.0 min.", "r²SCAN relaxation, 3 runs: from 18 s (16 atoms, 216 k-points, 6 steps) to 3.9 min (32 atoms, 588 k-points, spin-polarised, 4 steps) on 16 vCPUs (Intel Xeon), summing to 4.6 min.", "r²SCAN single point with band energies (32 atoms, 588 k-points, bands at 85 k-points, spin-polarised): 4.3 min on 16 vCPUs (Intel Xeon).", "r²SCAN single point with density of states (32 atoms, 50 k-points, 400-point k-mesh for the density of states, spin-polarised): 82 s on 16 vCPUs (Intel Xeon).", "r²SCAN+SOC single point with density of states (32 atoms, 50 k-points, 400-point k-mesh for the density of states): 4.7 min on 16 vCPUs (Intel Xeon).", "Together these used 6.7 vCPU-hours."]}}